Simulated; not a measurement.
{"formula": "La3AgN", "space_group": "Pnma", "property": "relaxed structure and formation energy", "method": {"name": "r²SCAN+rVV10", "program": "dft"}, "notes": ["A learned potential took the relaxation's first steps, and DFT finished it. No distortion of lower symmetry was looked for, except any that an order of spins or orbitals brings, so the crystal may be unstable against one.", "The hull is built from a list of measured and predicted phases of these elements, in the same method. Most of those were relaxed by a learned potential and then loosely by DFT, which in a few left the potential's cell as it was.", "In our tests the cohesive energies of 22 transition metals missed by 0.4 eV per atom on average, and a compound carries its elements' errors in proportion.", "The states at the Fermi level are averaged over about 0.1 eV.", "A label such as La1 counts that element's sites, in the structure's order.", "The formation energy is relative to double hcp La, fcc Ag and N₂ molecules."], "caution": "Some of these results are doubtful; see the notes after them.", "structure": {"cell": {"a": 7.242, "b": 10.09, "c": 7.047}, "sites": [["La", "4c", 0.0205, 0.25, 0.0902], ["La", "8d", 0.2203, 0.0443, 0.7123], ["Ag", "4c", 0.4596, 0.25, 0.9803], ["N", "4a", 0, 0, 0]], "relaxed_in": "r²SCAN+rVV10", "before_relaxation": {"source": "a guess, made by putting other elements into another crystal's structure, and relaxing or resizing it with learned potentials", "space_group": "Pnma", "cell": {"a": 7.186, "b": 10.09, "c": 7.016}, "sites": [["La", "4c", 0.0129, 0.25, 0.0753], ["La", "8d", 0.2168, 0.0386, 0.7121], ["Ag", "4c", 0.4665, 0.25, 0.987], ["N", "4a", 0, 0, 0]]}}, "values": {"formation_energy_eV_per_atom": -0.774, "energy_above_hull_meV_per_atom": 0, "cohesive_energy_eV_per_atom": 4.9, "band_gap_eV": 0.0, "states_at_fermi_level_per_eV_per_atom": 0.62, "unenhanced_sommerfeld_coefficient_mJ_per_K2_per_mol_of_atoms": 1.46, "density_g_per_cm3": 6.95, "volume_Å3_per_atom": 25.75, "magnetic_order": "none", "dimensions_of_bonding": 3, "is_polar": false, "nearest_neighbours_Å": {"La–N": 2.56, "La–Ag": 3.06}, "neighbours": {"La1": "2 N at 2.61 Å (151° apart), 2 Ag at 3.06 and 3.27 Å and 8 La at 3.62 to 3.71 Å", "La2": "2 N at 2.56 and 2.62 Å (155° apart), 3 Ag (1 at 3.12, 1 at 3.30 and 1 at 3.63 Å) and 8 La at 3.62 to 3.71 Å", "Ag": "8 La at 3.06 to 3.63 Å", "N": "6 La (2 at 2.56, 2 at 2.61 and 2 at 2.62 Å) [NLa₆ octahedron]"}, "lowest_mixture_of_other_formulas": [{"formula": "La4Ag2N", "space_group": "C2/m", "share_of_atoms": 0.7, "formation_energy_eV_per_atom": -0.608, "structure_is_from": "Alexandria"}, {"formula": "La4N3", "space_group": "R-3m", "share_of_atoms": 0.233, "formation_energy_eV_per_atom": -1.388, "structure_is_from": "OQMD"}, {"formula": "La", "share_of_atoms": 0.067}], "energy_above_that_mixture_meV_per_atom": -24}, "notes_on_the_results": {"notes": ["Learned potentials relaxed some other structures of this formula and put them higher, and DFT didn't calculate them, so one may still be lower.", "No lower state came from starting with parallel or opposed spins."], "on_the_method": {"known_error": "On compounds with a large volume per atom in our tests, it missed measured formation enthalpies by 0.06 eV per atom and volumes by 1.7% on average. Its competing phases and elements may have used any of our builds. Put on one zero, their energies agreed within 0.13 meV per atom in nine of ten, but about one magnetic run in fifty ended in another state."}}, "run_times": {"relaxation_and_ground_state": ["The learned potential PET-MAD, first guess at the structure, which DFT may not use (20 atoms): 12 s on 4 vCPUs (AMD EPYC).", "r²SCAN+rVV10 single point (20 atoms, 24 k-points, spin-polarised): 3.1 min on 4 vCPUs (Intel Xeon).", "r²SCAN+rVV10 single point, 11 runs (20 atoms): from 11 s (72 k-points, light settings) to 37 s (72 k-points, spin-polarised, light settings) on 16 vCPUs, summing to 4.0 min.", "r²SCAN+rVV10 relaxation (20 atoms, 72 k-points, 5 steps): 16 s on 16 vCPUs (AMD EPYC).", "r²SCAN+rVV10 single point with band energies (20 atoms, 96 k-points, bands at 114 k-points): 43 s on 16 vCPUs (AMD EPYC).", "Together these used 93 vCPU-minutes."]}}